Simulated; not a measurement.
{"material": "amorphous As₄₅Sb₁₃Te₄₂", "family": "chalcogenide glasses", "design": {"Ge": 0, "As": 45, "Sb": 13, "Si": 0, "Ga": 0, "chalcogens": {"Te": 100}}, "nominal_atomic_percent": {"As": 45, "Sb": 13, "Te": 42.0}, "method": "One small cell of this glass, which a learned potential quenched from the melt. r²SCAN-D3 in the DFT code relaxed the atoms without spin, in a cell whose volume the potential had set, and HSE06 was run on the result. A gap lies between a cell's highest filled and lowest empty levels at Γ. The gap without tail states leaves about four orbitals per hundred atoms out of each band. The formation energy is from the elements' crystals, with no correction. The quench is many orders of magnitude faster than any real melt's, and the glass has no hydrogen or pores, so a deposited film may be denser or lighter. This composition may crystallise or unmix when it is really melted. In tests r²SCAN-D3 lowered the potential's resting cells by 20 to 75 meV/atom, so the potential's structures are approximate. No glass with Sb and without Ge was compared with measurements. In such selenides this potential has given Sb four Se at 2.72 Å, where measured Ge–Ga–Sb–Se glasses have three at 2.58 Å, so this network may be its artefact.", "check_against_measurements": "None of these values has been checked against measurements.", "atoms_in_the_cell": {"As": 37, "Sb": 11, "Te": 34}, "shows_crystalline_order": false, "formation_energy_ev_per_atom": 0.076, "r2scan_gap_ev": 0.67, "r2scan_gap_without_tail_states_ev": 1.03, "hse06_gap_ev": 0.945, "hse06_gap_without_tail_states_ev": 1.322, "relaxation": {"converged": true, "steps": 39, "energy_change_ev": -2.723, "largest_force_left_ev_per_angstrom": 0.045}, "structure_from_the_learned_potential": {"cubic_cell_side_angstrom": 13.688, "positions_angstrom": {"As": [[3.259, 4.145, 4.924], [13.294, 0.499, 3.041], [8.036, 9.308, 2.64], [13.639, 10.267, 2.841], [5.202, 3.605, 3.467], [7.144, 2.995, 4.89], [7.912, 10.409, 4.903], [12.486, 9.624, 13.32], [6.117, 10.643, 8.923], [6.973, 12.131, 12.234], [10.496, 11.483, 7.627], [4.976, 0.511, 6.711], [12.913, 11.98, 8.29], [6.896, 12.285, 1.039], [1.931, 12.191, 4.878], [11.764, 9.845, 10.945], [1.139, 10.38, 12.959], [13.138, 12.116, 4.469], [4.807, 1.211, 2.905], [10.165, 7.331, 0.398], [11.094, 6.419, 7.624], [13.202, 13.353, 0.69], [4.44, 11.801, 0.824], [2.062, 9.775, 4.07], [6.414, 0.58, 4.675], [7.371, 6.922, 2.997], [9.543, 6.59, 4.197], [8.794, 10.421, 12.037], [1.27, 11.729, 1.331], [5.255, 1.839, 10.391], [9.427, 7.828, 6.394], [4.107, 4.064, 10.221], [4.325, 1.177, 12.63], [12.573, 12.208, 10.757], [5.112, 10.504, 12.505], [2.201, 8.303, 0.154], [10.356, 8.44, 2.698]], "Sb": [[0.847, 6.399, 10.8], [6.3, 5.29, 11.303], [4.339, 9.56, 2.424], [12.061, 3.877, 1.398], [5.672, 8.794, 6.766], [12.933, 3.388, 5.597], [4.35, 5.167, 7.65], [2.05, 5.247, 2.711], [3.138, 3.583, 12.992], [10.52, 2.073, 9.156], [1.704, 2.414, 8.815]], "Te": [[10.199, 13.643, 6.116], [11.019, 1.831, 3.111], [3.073, 8.166, 7.855], [11.159, 11.724, 0.678], [0.043, 6.685, 13.529], [1.33, 7.773, 5.705], [6.225, 2.806, 7.354], [7.795, 8.298, 13.321], [9.256, 12.399, 3.796], [5.488, 4.814, 0.316], [8.333, 9.32, 9.652], [6.797, 6.471, 8.102], [12.944, 0.992, 7.865], [2.205, 0.038, 11.537], [7.612, 2.773, 11.109], [3.358, 7.549, 11.59], [3.711, 11.434, 10.468], [11.295, 9.641, 5.922], [7.023, 12.89, 8.028], [10.259, 13.429, 10.924], [2.166, 12.001, 7.444], [6.877, 1.202, 1.248], [5.199, 6.958, 4.438], [11.643, 4.164, 10.825], [10.005, 6.409, 10.044], [10.291, 4.115, 6.627], [13.017, 5.587, 3.566], [0.122, 8.878, 9.617], [5.389, 11.227, 4.564], [1.641, 2.684, 1.656], [0.733, 4.796, 7.646], [9.403, 4.874, 0.945], [0.39, 2.449, 11.449], [2.386, 1.772, 5.513]]}}, "structure_relaxed_by_dft": {"cubic_cell_side_angstrom": 13.688, "positions_angstrom": {"As": [[3.303, 3.978, 5.28], [13.631, 0.468, 2.603], [7.864, 9.1, 2.586], [13.272, 10.343, 2.438], [5.094, 3.375, 3.653], [7.037, 2.482, 4.932], [8.009, 10.368, 4.722], [12.211, 9.537, 12.808], [5.93, 10.461, 9.231], [6.928, 11.861, 12.447], [10.556, 11.711, 7.393], [4.488, 0.231, 6.94], [12.815, 12.567, 8.061], [6.824, 12.178, 1.223], [2.158, 12.054, 4.273], [11.618, 10.114, 10.451], [0.848, 10.377, 12.465], [13.306, 12.201, 4.123], [4.538, 0.992, 2.952], [10.131, 7.091, 0.37], [11.336, 6.437, 7.493], [13.106, 13.236, 0.338], [4.364, 11.754, 1.036], [2.123, 9.678, 3.508], [5.971, 0.172, 4.829], [7.593, 6.696, 3.204], [9.904, 6.63, 4.222], [8.651, 10.093, 12.298], [1.132, 11.58, 0.927], [4.88, 1.54, 10.494], [9.691, 7.985, 6.368], [4.299, 3.974, 10.278], [3.896, 1.356, 12.772], [12.506, 12.432, 10.534], [4.839, 10.543, 12.568], [2.165, 8.423, 13.367], [10.274, 8.458, 2.533]], "Sb": [[0.304, 6.433, 10.664], [6.976, 4.706, 11.64], [4.563, 9.369, 2.327], [12.523, 4.091, 1.479], [6.059, 8.63, 7.138], [12.941, 3.397, 5.786], [5.129, 5.012, 7.865], [2.463, 5.512, 3.203], [3.062, 3.96, 12.966], [9.739, 2.016, 9.025], [1.89, 2.948, 9.197]], "Te": [[10.059, 0.117, 5.834], [11.541, 1.945, 3.179], [3.348, 8.275, 7.845], [11.245, 11.4, 0.843], [0.12, 6.76, 13.666], [1.884, 7.964, 5.457], [6.66, 2.653, 7.523], [7.684, 7.738, 13.105], [9.02, 12.513, 3.616], [5.717, 4.761, 0.431], [8.517, 10.085, 9.714], [7.085, 6.649, 8.96], [12.531, 1.475, 8.16], [1.834, 0.2, 11.645], [7.363, 1.87, 11.306], [3.164, 7.352, 11.178], [3.629, 11.91, 10.632], [11.513, 9.84, 5.845], [6.646, 12.625, 7.902], [10.254, 13.628, 11.087], [2.566, 12.044, 6.839], [6.65, 1.149, 1.356], [5.62, 6.474, 4.798], [10.396, 3.928, 11.117], [10.799, 6.564, 10.178], [9.99, 4.349, 6.769], [13.257, 5.763, 3.733], [0.195, 9.192, 9.513], [5.389, 10.782, 4.653], [1.949, 3.078, 1.764], [0.766, 5.161, 7.756], [9.642, 4.665, 1.256], [0.417, 3.431, 11.549], [1.746, 1.917, 5.236]]}}, "run_times": ["a learned potential's quench at 0.5 K/ps in LAMMPS, 4 melts to a run, 4 runs (400 atoms): 6,628 to 7,552 s each on 4 vCPUs (AMD EPYC).", "a learned potential's quench of 6 small cells in LAMMPS (80 atoms): 224 s on 4 vCPUs (AMD EPYC).", "r²SCAN-D3 relaxation, 6 runs (80 to 82 atoms): 207 to 632 s each on 16 vCPUs (AMD EPYC).", "r²SCAN-D3 single point, 6 runs (80 to 82 atoms): 12 to 27 s each on 16 vCPUs (AMD EPYC, Intel Xeon).", "HSE06 single point, 6 runs (80 to 82 atoms): 26 to 45 s each on 16 vCPUs (AMD EPYC)."]}